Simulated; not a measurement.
{"formula": "C8H15N3S", "space_group": "P-1", "property": "band gap", "method": {"name": "HSE06, without phonons or spin–orbit coupling, but for the values that name the coupling", "program": "dft", "known_error": "In our tests on crystals of molecules or rare-gas atoms, HSE06's gap was 2 to 4.6 eV narrower than our G₀W₀'s and 3.8 narrower than one measured band gap, though 0.3 above one edge of absorption."}, "notes": ["Coordinates of k are in the reciprocal axes of the conventional cell."], "structure": {"cell": {"a": 5.858, "b": 7.961, "c": 10.659, "alpha": 82.79, "beta": 88.25, "gamma": 69.46}, "sites": [["C", "2i", 0.036, 0.3728, 0.2632], ["C", "2i", 0.0648, 0.7324, 0.9326], ["C", "2i", 0.1085, 0.7206, 0.4107], ["C", "2i", 0.1645, 0.6503, 0.8105], ["C", "2i", 0.1555, 0.0943, 0.0928], ["C", "2i", 0.2654, 0.2113, 0.2834], ["C", "2i", 0.3569, 0.1282, 0.161], ["C", "2i", 0.386, 0.4785, 0.8356], ["H", "2i", 0.0148, 0.6332, 0.9978], ["H", "2i", 0.1014, -0.0091, 0.1509], ["H", "2i", 0.1654, 0.0413, 0.5753], ["H", "2i", 0.2106, 0.7575, 0.9799], ["H", "2i", 0.2189, 0.7524, 0.7502], ["H", "2i", 0.2448, 0.2063, 0.6414], ["H", "2i", 0.2231, 0.0412, 0.0038], ["H", "2i", 0.2247, 0.1089, 0.3502], ["H", "2i", 0.3277, 0.4613, 0.4001], ["H", "2i", 0.3408, 0.3768, 0.9], ["H", "2i", 0.4105, 0.2415, 0.3268], ["H", "2i", 0.4251, 0.2198, 0.0986], ["H", "2i", 0.4519, 0.4191, 0.7489], ["H", "2i", 0.5115, 0.0024, 0.1836], ["H", "2i", 0.533, 0.5068, 0.8791], ["N", "2i", 0.011, 0.4744, 0.6949], ["N", "2i", 0.1163, 0.161, 0.6122], ["N", "2i", 0.1608, 0.5555, 0.374], ["S", "2i", 0.3297, 0.7728, 0.4788]], "relaxed_in": "r²SCAN+rVV10", "starting_structure": "a measured one from the Crystallography Open Database"}, "values": {"band_gap_eV": 4.16, "gap_type": "indirect", "valence_top_at": "zone-boundary point k = (0, 0, 0.5)", "conduction_bottom_at": "zone-boundary point k = (0.5, 0.5, 0)", "least_direct_gap_eV": 4.24, "least_direct_gap_at": "zone-boundary point k = (0.5, 0.5, 0.5)", "band_gap_with_spin_orbit_eV": 4.16}, "ground_state": {"method": "r²SCAN+rVV10", "program": "dft", "energy_above_hull_meV_per_atom": 135, "band_gap_eV": 3.29, "magnetic_order": "none"}, "notes_on_the_results": {"notes": ["Spin–orbit coupling doesn't change the gap in r²SCAN on this structure, and so is taken not to change HSE06's.", "The remaining notes are on the crystal's structure and ground state.", "Its volume ends 6% smaller than in the measured structure from which it began. The calculation leaves out thermal and zero-point expansion."]}, "run_times": {"this_property": ["HSE06 single point with band energies (54 atoms, 18 k-points, bands at 7 k-points): 36 s on 16 vCPUs (Intel Xeon).", "r²SCAN single point, 2 runs (54 atoms): 8 s (24 k-points) and 18 s (96 k-points) on 16 vCPUs (Intel Xeon).", "r²SCAN single point with band energies, 3 runs (54 atoms, 24 k-points): from 14 s (bands at 30 k-points) to 24 s (bands at 60 k-points) on 16 vCPUs (Intel Xeon), summing to 58 s.", "r²SCAN+SOC single point with band energies (54 atoms, 24 k-points, with a search for the band edges over many further k-points): 43 s on 16 vCPUs (Intel Xeon).", "Together these used 43 vCPU-minutes.", "Of these, the runs added for a study of the band edges with spin–orbit coupling (methods run: r²SCAN, r²SCAN+SOC) used 34 vCPU-minutes.", "A calculation may also rest on runs that weren't added for it."]}}